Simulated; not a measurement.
{"material": "amorphous Si₀.₆B₀.₄O₁.₈ on monolayer WS₂", "family": "amorphous insulators on monolayer channels", "design": {"channel": "WS2", "host": "Si", "guest": "B", "share": 0.4, "nitrogen": 0}, "what": "one cell of amorphous Si₀.₆B₀.₄O₁.₈", "formula": "B18O81Si27", "method": "Quenched from the melt with the learned potential PET-MAD, which also gave the vibrations, and relaxed with its cell in r²SCAN (our DFT code). The gap with vibrations is from one snapshot, so its difference from the gap at rest is noisy. A gap is at Γ. It passes over one filled level for every 20 anions, and up to as many empty ones that are spread over fewer than ten atoms. The optical permittivity is from r²SCAN in VASP.", "check_against_measurements": {"summary": "This method failed its check, against 20 barriers for holes by photoemission on MoS₂ and WS₂ of one or more layers. A change of insulator was 1.31 eV off (root mean square), where 0.5 was allowed and predicting no change gives 1.28. The values were 1.0 eV off, and the worst, one each of TiO₂ and ZnO, 2.5 eV. Three changes of channel on silica were 0.95 eV off, against 0.57. Six conduction edges by internal photoemission were from 0.4 eV too low to 1.4 eV too high. These figures are from before hydrogen was tethered to the anions in the melt. The channel's gap, which the barrier for electrons subtracts, is unchecked, as are the density, the permittivity and the bonds.", "properties": {}}, "caveats": ["By our own rule, a cell is partly crystallised if its cations' strongest Bragg peak is over half a perfect crystal's. Glassy ones have 0.15 to 0.4 of it, and some lie between.", "The hybrid's gaps of these glasses can miss those of real films by about 2 eV either way. Silica's is 9.9 eV against a measured 8.9 (Afanas'ev and Stesmans, 2000)."], "quench_ps": 13.8, "partly_crystallised": false, "density_g_cm3": 1.801, "optical_permittivity_zz": 1.968, "gap_ev": {"r2scan": 6.452, "hse06": 7.498, "dielectric_dependent_pbe0": 10.878, "dielectric_dependent_pbe0_with_vibrations": 10.579}, "cations": {"B": {"anions_around": 2.889, "median_bond_angstrom": 1.368}, "Si": {"anions_around": 4.0, "median_bond_angstrom": 1.617}}, "largest_force_left_ev_angstrom": 0.019, "structure_from_learned_potential": {"lattice_angstrom": [[12.705, 0.0, 0.0], [0.0, 12.705, 0.0], [0.0, 0.0, 12.705]], "sites_fractional": [["B", 0.9467, 0.7297, 0.4068], ["Si", 0.8739, 0.561, 0.2794], ["O", 0.5093, 0.4587, 0.7514], ["O", 0.1244, 0.422, 0.9054], ["Si", 0.9255, 0.6303, 0.7936], ["B", 0.1397, 0.1423, 0.4692], ["O", 0.8027, 0.6146, 0.7619], ["Si", 0.5809, 0.869, 0.1924], ["O", 0.9581, 0.2119, 0.3157], ["O", 0.9462, 0.8366, 0.3883], ["O", 0.8409, 0.8261, 0.011], ["O", 0.3528, 0.8418, 0.9772], ["Si", 0.8663, 0.9148, 0.324], ["O", 0.0861, 0.3806, 0.2866], ["B", 0.6776, 0.5496, 0.1651], ["O", 0.8858, 0.1602, 0.1597], ["B", 0.8388, 0.1223, 0.0717], ["O", 0.3861, 0.059, 0.5892], ["Si", 0.4078, 0.7682, 0.0664], ["O", 0.2473, 0.509, 0.0204], ["O", 0.3038, 0.2183, 0.637], ["O", 0.4794, 0.61, 0.3181], ["Si", 0.574, 0.7023, 0.5799], ["O", 0.9441, 0.7353, 0.861], ["O", 0.5966, 0.9715, 0.2701], ["O", 0.2909, 0.7158, 0.7019], ["O", 0.5535, 0.9146, 0.4573], ["O", 0.9272, 0.3321, 0.8838], ["Si", 0.709, 0.7003, 0.7624], ["O", 0.7587, 0.9211, 0.3934], ["O", 0.324, 0.036, 0.8973], ["Si", 0.0056, 0.0209, 0.818], ["O", 0.1093, 0.515, 0.5848], ["O", 0.6618, 0.8812, 0.0961], ["O", 0.1456, 0.2273, 0.4058], ["B", 0.7965, 0.1723, 0.6758], ["Si", 0.3919, 0.9289, 0.8931], ["O", 0.3965, 0.881, 0.7771], ["O", 0.9046, 0.5207, 0.5444], ["Si", 0.4873, 0.4974, 0.2601], ["O", 0.7913, 0.2094, 0.777], ["O", 0.3226, 0.6855, 0.1149], ["Si", 0.4635, 0.4905, 0.6342], ["Si", 0.6442, 0.9756, 0.3915], ["Si", 0.8727, 0.2169, 0.8759], ["O", 0.3071, 0.8891, 0.5901], ["O", 0.9848, 0.3465, 0.4655], ["B", 0.1492, 0.1186, 0.1013], ["O", 0.2002, 0.3804, 0.6846], ["B", 0.9219, 0.1299, 0.2572], ["O", 0.647, 0.6025, 0.0774], ["Si", 0.0081, 0.1222, 0.6185], ["O", 0.8079, 0.0205, 0.0657], ["O", 0.9109, 0.0322, 0.3027], ["O", 0.4376, 0.799, 0.3664], ["O", 0.6193, 0.4288, 0.4521], ["O", 0.0445, 0.0994, 0.4987], ["O", 0.4013, 0.6211, 0.8165], ["Si", 0.2023, 0.2545, 0.7044], ["O", 0.5457, 0.5807, 0.5993], ["B", 0.6664, 0.1582, 0.526], ["O", 0.9689, 0.136, 0.856], ["O", 0.9857, 0.5495, 0.219], ["O", 0.6068, 0.4847, 0.216], ["B", 0.5115, 0.4129, 0.4473], ["B", 0.5584, 0.6071, 0.0187], ["O", 0.5015, 0.6981, 0.0169], ["Si", 0.042, 0.2909, 0.365], ["B", 0.3517, 0.9705, 0.5356], ["O", 0.7098, 0.1379, 0.6219], ["O", 0.6107, 0.763, 0.2592], ["O", 0.8543, 0.459, 0.3527], ["O", 0.6563, 0.0897, 0.4441], ["O", 0.8215, 0.1894, 0.9885], ["O", 0.7818, 0.3555, 0.5159], ["O", 0.7781, 0.5654, 0.1969], ["O", 0.512, 0.9628, 0.9255], ["O", 0.0893, 0.4294, 0.086], ["O", 0.0245, 0.419, 0.7221], ["O", 0.3734, 0.9584, 0.4312], ["O", 0.1245, 0.0123, 0.8661], ["O", 0.4547, 0.4064, 0.5397], ["O", 0.8802, 0.6679, 0.3482], ["Si", 0.3664, 0.8147, 0.6733], ["O", 0.6055, 0.6451, 0.8122], ["Si", 0.2141, 0.0989, 0.8938], ["Si", 0.5351, 0.7173, 0.3508], ["Si", 0.006, 0.5931, 0.5719], ["O", 0.4626, 0.4113, 0.3515], ["O", 0.6898, 0.0192, 0.8575], ["O", 0.9225, 0.9351, 0.856], ["Si", 0.292, 0.5612, 0.1304], ["Si", 0.0085, 0.4222, 0.8492], ["O", 0.4736, 0.7722, 0.6175], ["O", 0.193, 0.146, 0.0129], ["O", 0.9919, 0.6452, 0.6865], ["O", 0.6026, 0.7075, 0.4568], ["O", 0.2301, 0.0995, 0.5094], ["O", 0.9583, 0.5362, 0.8717], ["O", 0.7521, 0.8026, 0.8257], ["O", 0.8909, 0.168, 0.623], ["O", 0.6772, 0.737, 0.6447], ["B", 0.6775, 0.348, 0.4923], ["B", 0.3084, 0.131, 0.577], ["O", 0.218, 0.2039, 0.8218], ["O", 0.4617, 0.8517, 0.1483], ["Si", 0.513, 0.5587, 0.8325], ["O", 0.0143, 0.0173, 0.6909], ["B", 0.4549, 0.8914, 0.4163], ["O", 0.109, 0.0937, 0.185], ["B", 0.1124, 0.4394, 0.6619], ["B", 0.604, 0.9908, 0.8893], ["Si", 0.8624, 0.8282, 0.887], ["B", 0.1546, 0.4539, 0.004], ["O", 0.0924, 0.2079, 0.6619], ["O", 0.1967, 0.5474, 0.2154], ["O", 0.5306, 0.5247, 0.9538], ["O", 0.6253, 0.2561, 0.5069], ["O", 0.3491, 0.5458, 0.6526], ["B", 0.3433, 0.6247, 0.7254], ["O", 0.837, 0.8658, 0.2099], ["Si", 0.8811, 0.4205, 0.4708], ["O", 0.3976, 0.4978, 0.1688], ["Si", 0.0891, 0.477, 0.2051], ["Si", 0.7885, 0.9001, 0.0979], ["O", 0.0123, 0.6857, 0.4827]]}, "structure_after_r2scan": {"lattice_angstrom": [[12.58, -0.717, -0.567], [-0.717, 12.852, 0.446], [-0.567, 0.446, 12.902]], "sites_fractional": [["B", 0.9682, 0.7371, 0.4287], ["Si", 0.873, 0.5794, 0.2875], ["O", 0.4633, 0.466, 0.7545], ["O", 0.108, 0.4095, 0.9318], ["Si", 0.911, 0.6008, 0.8053], ["B", 0.1098, 0.1469, 0.473], ["O", 0.7846, 0.5974, 0.7676], ["Si", 0.6094, 0.8679, 0.1854], ["O", 0.9401, 0.2208, 0.2972], ["O", 0.9756, 0.8445, 0.409], ["O", 0.8705, 0.795, 0.0346], ["O", 0.3707, 0.8387, 0.9552], ["Si", 0.8998, 0.9159, 0.3311], ["O", 0.0687, 0.4004, 0.2948], ["B", 0.6637, 0.5665, 0.1851], ["O", 0.8491, 0.1323, 0.1627], ["B", 0.8443, 0.0917, 0.0677], ["O", 0.3837, 0.1054, 0.5402], ["Si", 0.4196, 0.7712, 0.0555], ["O", 0.2303, 0.5186, 0.0359], ["O", 0.2938, 0.2214, 0.6245], ["O", 0.4598, 0.6266, 0.3411], ["Si", 0.5734, 0.7156, 0.5872], ["O", 0.9428, 0.6883, 0.8901], ["O", 0.6371, 0.9732, 0.2511], ["O", 0.2925, 0.7401, 0.675], ["O", 0.5908, 0.9337, 0.4425], ["O", 0.925, 0.2883, 0.8732], ["Si", 0.7042, 0.6847, 0.7771], ["O", 0.7917, 0.9227, 0.3892], ["O", 0.3378, 0.0294, 0.8728], ["Si", 0.0015, 0.9991, 0.8178], ["O", 0.1146, 0.5257, 0.6165], ["O", 0.6962, 0.8651, 0.1016], ["O", 0.1206, 0.239, 0.4148], ["B", 0.7838, 0.1571, 0.6646], ["Si", 0.4102, 0.934, 0.8751], ["O", 0.4205, 0.894, 0.7623], ["O", 0.9129, 0.5086, 0.5489], ["Si", 0.4722, 0.5203, 0.2853], ["O", 0.7735, 0.1684, 0.7678], ["O", 0.3237, 0.7002, 0.1116], ["Si", 0.4334, 0.507, 0.6335], ["Si", 0.6864, 0.9839, 0.3731], ["Si", 0.8617, 0.1727, 0.8691], ["O", 0.3391, 0.9231, 0.5719], ["O", 0.9611, 0.3411, 0.4586], ["B", 0.1575, 0.1379, 0.0613], ["O", 0.2058, 0.3774, 0.6849], ["B", 0.9154, 0.1274, 0.2527], ["O", 0.6251, 0.5741, 0.0835], ["Si", 0.99, 0.117, 0.6226], ["O", 0.8685, 0.9923, 0.0582], ["O", 0.9488, 0.0357, 0.3008], ["O", 0.4495, 0.8238, 0.3613], ["O", 0.589, 0.4056, 0.4963], ["O", 0.0119, 0.103, 0.5035], ["O", 0.384, 0.6335, 0.8014], ["Si", 0.2076, 0.2511, 0.6996], ["O", 0.5315, 0.5932, 0.6045], ["B", 0.6805, 0.1554, 0.4882], ["O", 0.9525, 0.0955, 0.861], ["O", 0.9764, 0.568, 0.2246], ["O", 0.5959, 0.5248, 0.2586], ["B", 0.4831, 0.4139, 0.4698], ["B", 0.5357, 0.5957, 0.024], ["O", 0.5003, 0.6923, 0.0244], ["Si", 0.0203, 0.3004, 0.3646], ["B", 0.3799, 0.0058, 0.5094], ["O", 0.6976, 0.1354, 0.5944], ["O", 0.6123, 0.766, 0.2681], ["O", 0.8417, 0.4716, 0.3552], ["O", 0.7153, 0.1003, 0.4133], ["O", 0.8117, 0.1506, 0.9805], ["O", 0.7649, 0.3566, 0.5131], ["O", 0.7694, 0.5974, 0.2084], ["O", 0.5322, 0.9822, 0.9163], ["O", 0.0579, 0.4554, 0.0931], ["O", 0.036, 0.3995, 0.7365], ["O", 0.419, 0.9888, 0.4187], ["O", 0.1299, 0.0139, 0.8493], ["O", 0.4172, 0.4219, 0.5471], ["O", 0.9031, 0.6751, 0.3621], ["Si", 0.3834, 0.8369, 0.655], ["O", 0.5935, 0.6329, 0.8207], ["Si", 0.2349, 0.0907, 0.8812], ["Si", 0.5326, 0.735, 0.3598], ["Si", 0.0087, 0.5904, 0.5954], ["O", 0.4442, 0.4229, 0.3675], ["O", 0.7185, 0.9722, 0.8643], ["O", 0.9519, 0.8891, 0.8654], ["Si", 0.2825, 0.5775, 0.1391], ["Si", 0.9998, 0.3942, 0.8535], ["O", 0.4838, 0.7904, 0.6105], ["O", 0.2315, 0.1165, 0.0042], ["O", 0.9804, 0.6277, 0.7056], ["O", 0.6044, 0.7285, 0.4687], ["O", 0.1992, 0.1003, 0.5078], ["O", 0.9316, 0.4903, 0.8637], ["O", 0.7625, 0.7695, 0.8546], ["O", 0.8829, 0.1709, 0.6275], ["O", 0.6788, 0.7427, 0.6639], ["B", 0.6576, 0.3342, 0.4868], ["B", 0.292, 0.1447, 0.5572], ["O", 0.2429, 0.203, 0.8163], ["O", 0.4891, 0.8579, 0.1275], ["Si", 0.4815, 0.5604, 0.834], ["O", 0.9831, 0.0066, 0.6916], ["B", 0.4847, 0.9146, 0.407], ["O", 0.0892, 0.1575, 0.1159], ["B", 0.1197, 0.4354, 0.679], ["B", 0.6282, 0.9765, 0.8885], ["Si", 0.8817, 0.7877, 0.9119], ["B", 0.1318, 0.4613, 0.021], ["O", 0.0895, 0.1956, 0.6688], ["O", 0.1892, 0.5671, 0.2196], ["O", 0.4864, 0.5241, 0.956], ["O", 0.6219, 0.2369, 0.4552], ["O", 0.3306, 0.573, 0.6321], ["B", 0.3319, 0.6461, 0.7037], ["O", 0.8719, 0.8565, 0.2241], ["Si", 0.8709, 0.4191, 0.4699], ["O", 0.3861, 0.5177, 0.1843], ["Si", 0.0717, 0.498, 0.2098], ["Si", 0.827, 0.8771, 0.1045], ["O", 0.0238, 0.6931, 0.5145]]}, "run_times": ["r²SCAN and HSE06 on the channel in our DFT code, 2 runs (3 to 12 atoms): 22 to 28 s each on 16 vCPUs (AMD EPYC, Intel Xeon).", "melt, quench and vibrations of the glass with PET-MAD, 6 runs (126 atoms): 2,717 to 3,313 s each on 4 vCPUs (AMD EPYC).", "r²SCAN relaxation of the glass in our DFT code, 6 runs (126 atoms): 132 to 753 s each on 16 vCPUs (AMD EPYC, Intel Xeon).", "levels of the glass in our DFT code, once with HSE06 and twice with dielectric-dependent PBE0, 6 runs (126 atoms): 256 to 640 s each on 16 vCPUs (AMD EPYC, Intel Xeon).", "melt and quench of the film with PET-MAD, 16 runs (152 atoms): 2,325 to 2,898 s each on 4 vCPUs (AMD EPYC).", "relaxation of the sheet on the film with PET-MAD and D3, 16 runs (188 atoms): 467 to 766 s each on 4 vCPUs (AMD EPYC).", "r²SCAN+rVV10 relaxation of the stack in our DFT code, 16 runs (188 atoms): 66 to 157 s each on 16 vCPUs (AMD EPYC, Intel Xeon)."]}